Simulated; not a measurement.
{"formula": "MnAu6In", "space_group": "P4/mmm", "property": "relaxed structure and formation energy", "method": {"name": "r²SCAN", "program": "dft", "known_error": "On magnetic metals in our tests, it missed measured formation enthalpies by 0.08 eV per atom and volumes by 2% on average. Its competing phases and elements may have used any of our builds. Put on one zero, their energies agreed within 0.13 meV per atom in nine of ten, but about one magnetic run in fifty ended in another state."}, "notes": ["A learned potential took the relaxation's first steps, and DFT finished it. No distortion of lower symmetry was looked for, except any that an order of spins or orbitals brings, so the crystal may be unstable against one.", "The values with spin–orbit coupling rest on a further run, with no atom moved and the spins started along c. All the others leave it out.", "The hull is built from a list of measured and predicted phases of these elements, in the same method. Most of those were relaxed by a learned potential and then loosely by DFT, which in a few left the potential's cell as it was.", "In our tests the cohesive energies of 22 transition metals missed by 0.4 eV per atom on average, and a compound carries its elements' errors in proportion.", "The states at the Fermi level are averaged over about 0.1 eV.", "A label such as Au1 counts that element's sites, in the structure's order.", "The formation energy is relative to antiferromagnetic δ-Mn (lower in r²SCAN than its usual form), fcc Au and tetragonal In.", "Our list of phases has no other structure of this formula, so none was compared.", "r²SCAN can give a metal moments that are too large, or that the real one lacks, and can choose the wrong order."], "values": {"formation_energy_eV_per_atom": -0.156, "energy_above_hull_meV_per_atom": 39, "cohesive_energy_eV_per_atom": 3.43, "band_gap_eV": 0.0, "states_at_fermi_level_per_eV_per_atom": 0.35, "unenhanced_sommerfeld_coefficient_mJ_per_K2_per_mol_of_atoms": 0.83, "density_g_per_cm3": 15.79, "volume_Å3_per_atom": 17.76, "magnetic_order": "antiferromagnetic", "kind_of_order_is_decided_in_this_method": true, "net_moment_μB_per_formula_unit": 0.0, "formation_energy_with_spin_orbit_eV_per_atom": -0.161, "band_gap_with_spin_orbit_eV": 0.0, "states_at_fermi_level_with_spin_orbit_per_eV_per_atom": 0.36, "dimensions_of_bonding": 3, "is_polar": false, "nearest_neighbours_Å": {"Au–Au": 2.87, "Mn–Au": 2.87, "Au–In": 2.94}, "neighbours": {"Mn": "12 Au (8 at 2.87 and 4 at 2.94 Å) [cuboctahedron]", "Au1": "8 Au at 2.87 Å and 4 Mn at 2.94 Å [cuboctahedron]", "Au2": "4 In at 2.94 Å and 8 Au at 2.98 Å [cuboctahedron]", "Au3": "2 Mn at 2.87 Å, 8 Au (2 at 2.87, 4 at 2.94 and 2 at 2.98 Å) and 2 In at 2.98 Å [cuboctahedron]", "In": "12 Au (4 at 2.94 and 8 at 2.98 Å) [cuboctahedron]"}, "lowest_mixture_of_other_formulas": [{"formula": "MnAu4", "space_group": "I4/m", "share_of_atoms": 0.625, "formation_energy_eV_per_atom": -0.199, "structure_is_from": "the Materials Project"}, {"formula": "Au10In3", "space_group": "P6_3/m", "share_of_atoms": 0.232, "formation_energy_eV_per_atom": -0.131, "structure_is_from": "the Materials Project"}, {"formula": "AuIn", "space_group": "Cmcm", "share_of_atoms": 0.143, "formation_energy_eV_per_atom": -0.28, "structure_is_from": "our own calculations"}], "energy_above_that_mixture_meV_per_atom": 39}, "structure": {"cell": {"a": 4.153, "c": 8.237}, "sites": [["Mn", "1a", 0, 0, 0], ["Au", "1c", 0.5, 0.5, 0], ["Au", "1d", 0.5, 0.5, 0.5], ["Au", "4i", 0, 0.5, 0.2408], ["In", "1b", 0, 0, 0.5]], "relaxed_in": "r²SCAN", "before_relaxation": {"source": "a calculated one from the Alexandria database", "space_group": "P4/mmm", "cell": {"a": 4.231, "c": 8.14}, "sites": [["Mn", "1a", 0, 0, 0], ["Au", "1c", 0.5, 0.5, 0], ["Au", "1d", 0.5, 0.5, 0.5], ["Au", "4i", 0, 0.5, 0.24], ["In", "1b", 0, 0, 0.5]]}}, "run_times": {"relaxation_and_ground_state": ["The learned potential PET-OMat, first guess at the structure, which DFT may not use (8 atoms): 9 s on 4 vCPUs (AMD EPYC).", "r²SCAN single point, 8 runs (spin-polarised): from 8 s (8 atoms, 64 k-points) to 36 s (8 atoms, 576 k-points) on 4 vCPUs, summing to 2.9 min.", "r²SCAN single point, 4 runs (16 atoms, spin-polarised): from 11 s (108 k-points, light settings) to 75 s (288 k-points) on 16 vCPUs, summing to 1.9 min.", "r²SCAN relaxation, 3 runs (spin-polarised): from 23 s (8 atoms, 576 k-points, 6 steps) to 53 s (16 atoms, 288 k-points, 5 steps) on 16 vCPUs (AMD EPYC), summing to 1.9 min.", "r²SCAN single point with band energies (16 atoms, 288 k-points, bands at 141 k-points, spin-polarised): 1.7 min on 16 vCPUs (Intel Xeon).", "r²SCAN single point with density of states (16 atoms, 64 k-points, 512-point k-mesh for the density of states, spin-polarised): 91 s on 16 vCPUs (Intel Xeon).", "r²SCAN+SOC single point with density of states (16 atoms, 64 k-points, 512-point k-mesh for the density of states): 79 s on 16 vCPUs (AMD EPYC).", "Together these used 2.4 vCPU-hours."]}}